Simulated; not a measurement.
{"formula": "Hf2RhIrAs2", "space_group": "Pm", "property": "point defect", "of": {"defect": "P on As's site", "site": ["As", "1b", 0.6249, 0.5, 0.3752]}, "method": {"name": "r²SCAN supercell at one k-point, searched from several starting structures in PBEsol, corrected for its size, and set against HSE06's band edges", "program": "VASP 6.6.1, with our DFT code for the band edges and the permittivity, and pydefect 0.10.1 for the correction"}, "notes": ["An electron that might trap itself beside it wasn't sought. Only the nearest neighbours are listed, so longer bonds may be left out.", "The remaining notes are on the crystal's structure and ground state.", "The ground state's band edges weren't searched for again with spin–orbit coupling, so its gap with that may be too wide. The ground state's two gaps alone don't show whether spin–orbit coupling has inverted the bands."], "caution": "The crystal's structure or ground state is in some doubt; see the notes after the results.", "structure": {"cell": {"a": 7.436, "b": 4.293, "c": 14.236, "beta": 100.03}, "sites": [["Hf", "1a", 0, 0, 0], ["Hf", "1a", 0.2478, 0, 0.7499], ["Hf", "1a", 0.4981, 0, 0.5008], ["Hf", "1a", 0.7495, 0, 0.2484], ["Hf", "1b", 0.0023, 0.5, 0.5011], ["Hf", "1b", 0.2491, 0.5, 0.2484], ["Hf", "1b", 0.5, 0.5, 0.0011], ["Hf", "1b", 0.7522, 0.5, 0.7512], ["Rh", "1a", 0.1869, 0, 0.5631], ["Rh", "1a", 0.6876, 0, 0.0611], ["Rh", "1a", 0.9374, 0, 0.8135], ["Rh", "1b", 0.1862, 0.5, 0.0614], ["Ir", "1a", 0.4377, 0, 0.3128], ["Ir", "1b", 0.438, 0.5, 0.8132], ["Ir", "1b", 0.6882, 0.5, 0.5628], ["Ir", "1b", 0.9372, 0.5, 0.3131], ["As", "1a", 0.125, 0, 0.3754], ["As", "1a", 0.3744, 0, 0.124], ["As", "1a", 0.6254, 0, 0.8753], ["As", "1a", 0.8756, 0, 0.6258], ["As", "1b", 0.1244, 0.5, 0.8752], ["As", "1b", 0.3746, 0.5, 0.6255], ["As", "1b", 0.6249, 0.5, 0.3752], ["As", "1b", 0.8745, 0.5, 0.1241]], "relaxed_in": "r²SCAN", "starting_structure": "a calculated one from the Open Quantum Materials Database"}, "values": {"host_band_gap_eV": 0.56, "stable_charges": [0], "transition_levels": [], "formation_energy_with_fermi_level_at_valence_band_top_eV": {"0": 0.65}, "formation_energy_with_fermi_level_in_mid_gap_eV": 0.65, "growth_for_these_energies": {"favours_the_defect": "most", "chemical_potentials_from_elements_at_0_K_eV": {"P": -1.24, "As": -0.5}, "in_equilibrium_with": ["solid HfRhAs from Alexandria", "solid HfRhP (structure by analogy)"]}}, "ground_state": {"method": "r²SCAN", "program": "our DFT code", "energy_above_hull_meV_per_atom": 0, "magnetic_order": "none"}, "notes_on_the_results": {"notes": ["Charges from +2 to −2 were calculated, in a supercell of 96 atoms whose images lie 11.4 Å apart. There, at one mean-value k-point, away from Γ, VASP relaxed 15 defect structures with PBEsol, and then, with r²SCAN, the best at each charge that the defect held. A relaxation stops, often at its first step in the second functional, once it is predicted to gain under 4 meV more in the first or 8 meV in the second, and that gain is counted. One that runs out of steps may have up to 50 meV left. The size correction (after Kumagai and Oba) uses a static permittivity of 20, from our DFT code's perturbation theory with r²SCAN. That functional gives this crystal a direct gap of only 0.24 eV, so the permittivity is a rough one, from a coarse k-mesh that avoids the points of high symmetry. Of three sites it is on the one that is lowest at a charge of 0, by 0.01 and 0.01 eV in PBEsol. Its other charges were started only there, and on another site its levels may differ. Of the eight sites that As has, only three were calculated.", "Aligned by the mean electrostatic potential, HSE06's valence-band top lies 0.16 eV below r²SCAN's, and its conduction-band bottom 0.18 eV above r²SCAN's, whose gap is 0.22 eV with the supercell's settings. These values leave out spin–orbit coupling, which narrows the ground state's gap by 0.08 eV. Unless it is said below, a deep level stays put while those edges move, so its depth changes by that edge's shift.", "The defect is neutral at every Fermi level, with no level in the gap.", "At a charge of 0, it has 4 Ir at 2.58 Å and 6 Hf at 3.04 Å, where As had 4 Ir at 2.63 Å and 6 Hf at 3.05 Å.", "The remaining notes are on the crystal's structure and ground state.", "In r²SCAN, a gap as narrow as this crystal's is often half the real one, or less."], "on_the_method": {"known_error": "This sort of defect wasn't checked systematically, but donors' levels deeper than 0.1 eV were 0.4 eV from measured ones on average, and anion vacancies' 0.6 eV; formation energies were 0.5 eV off for Schottky and Frenkel pairs, nearly all in halides, and a like calculation of neutral oxygen vacancies was 0.8 eV off."}}, "run_times": {"this_property": ["Our DFT code, r²SCAN single point (24 atoms, 24 k-points): 35 s on 4 vCPUs (AMD EPYC).", "Our DFT code, HSE06 single point with band energies, 2 runs (24 atoms, 40 k-points): 13 min (bands at 5 k-points) and 13 min (bands at 2 k-points) on 32 vCPUs (AMD EPYC).", "Our DFT code, r²SCAN single point with band energies (24 atoms, 40 k-points, bands at 4 k-points): 55 s on 4 vCPUs (AMD EPYC).", "Our DFT code, r²SCAN DFPT permittivity and Born charges with their ground state (24 atoms, 18 k-points): 15 min on 16 vCPUs (AMD EPYC).", "Our DFT code, r²SCAN DFPT Γ-point phonons with their ground state (24 atoms, 18 k-points): 3.0 h on 16 vCPUs (AMD EPYC).", "pydefect, finite-size charge corrections, 11 runs: 2 to 3 s each on 4 vCPUs (AMD EPYC), summing to 30 s.", "Its runs, timed or not, include those on the perfect crystal, and any on an element, but not those behind its hull of competing phases."]}}